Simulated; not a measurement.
{"material": "amorphous Si₇₁Al₂₉ oxide", "nominal_atomic_percent": {"Al": 10.16, "O": 64.97, "Si": 24.87}, "how_its_cells_were_made": "The learned potential PET-MAD-S 1.6 cooled 6 melts of about 99 atoms (starting temperature 4100 to 4500 K) at 90 to 99 K/ps, with its pressure corrected to DFT's, to 45% of their starting temperature, and then to 300 K in a few ps. VASP, in r²SCAN+rVV10 without spin, then relaxed each glass's atoms and volume at 0 K. Springs kept the hot anions from pairing. So fast a quench leaves more disorder than a real glass has, and the composition may really crystallise or unmix.", "cells": 6, "density": {"method": "The volume that VASP's r²SCAN+rVV10 gave after the learned potential's quench.", "known_error": "It was 4% from the measured density (root mean square) in 45 oxide glasses and dense films.", "g_per_cm3": 2.37}, "thermal_conductivity": {"method": "Calculated by the harmonic theory of Allen and Feldman, in r²SCAN+rVV10 without spin, by our plane-wave PAW DFT code. That relaxed each cell's atoms again at its volume, to 0.003 eV/Å, and found its force constants by perturbation theory, at 500 eV and Γ. They were interpolated to 4×4×4 wavevectors, with the long-ranged forces of the Born charges. A mode's diffusivity sums its couplings to the others by the heat flux, and we gave that sum's delta function a Gaussian's standard deviation of 1.5 to 1.6 meV, which is four spacings of the lower half of the modes. The modes have Bose–Einstein statistics, and the structure is frozen at every temperature. Anharmonicity, the long free paths of sound waves, any electrons' heat and a film's interfaces are left out.", "known_error": "It usually reads low, and it failed its check on films. For about 55 bulk oxide glasses at room temperature, it gave a median 0.8 of the measured value, and 0.65 to 1.1 for eight in ten. About a quarter of those were measured as diffusivities, which we multiplied by our own heat capacities. For 19 oxide and nitride films the median was 0.8 too, but that range was 0.5 to 1.6, and it predicted the changes between one laboratory's films no better than assuming none. In–Zn and In–Ga–Zn oxides read 0.45 to 0.75, and no oxide of Hf or Zr could be checked. Other temperatures are nearly unchecked, and the cold values can be much lower still, as Si₃N₄'s was at 100 K.", "numerical_tests": "In tests on three to fourteen oxide cells each, other k-points, a higher cutoff or HSE06 moved the value at 300 K by under 2%. Twice the atoms moved Al₂O₃'s by 2%, and SiO₂'s by −1 ± 8%. VASP's force constants, with our own sum, agreed within 3% in two cells.", "at_300_k_w_per_m_k": 0.931, "its_standard_error_over_the_cells": 0.01, "by_cell_at_300_k_w_per_m_k": {"1": 0.957, "2": 0.942, "3": 0.901, "4": 0.953, "5": 0.929, "6": 0.904}, "thermal_diffusivity_at_300_k_mm2_per_s": 0.523, "by_temperature_w_per_m_k": {"100 K": 0.447, "150 K": 0.632, "200 K": 0.763, "250 K": 0.859, "300 K": 0.931, "400 K": 1.03, "500 K": 1.09, "600 K": 1.13}}, "minimum_thermal_conductivity": {"method": "Cahill and Pohl's formula, for comparison, with the speeds of sound from Voigt's averages of VASP's r²SCAN+rVV10 elastic constants. For those a learned potential proposed how the ions follow a strain.", "known_error": "For about 75 oxides and nitrides, the value at 300 K was a median 1.0 times the measured one, and 0.7 to 1.6 for eight in ten. Such cells' Young's moduli average about a fifth under the measured ones, so the speeds are probably a tenth low.", "longitudinal_and_transverse_speeds_km_per_s": [5.97, 3.58], "at_300_k_w_per_m_k": 1.1, "at_high_temperature_w_per_m_k": 1.3}, "thermodynamics": {"method": "Our harmonic sums over the same r²SCAN+rVV10 modes of our DFT code, at constant volume.", "known_error": "They weren't checked against measurements. They leave out anharmonicity, expansion, the glass transition and the configurational entropy.", "heat_capacity_j_per_g_k": {"100 K": 0.263, "150 K": 0.418, "200 K": 0.549, "250 K": 0.659, "300 K": 0.75, "400 K": 0.888, "500 K": 0.981, "600 K": 1.04}, "vibrational_entropy_at_300_k_j_per_k_and_mole_of_atoms": 14.2, "zero_point_energy_mev_per_atom": 101.0}, "vibrations": {"method": "Our sums over the same harmonic r²SCAN+rVV10 modes and Allen–Feldman diffusivities of our DFT code, with the cells pooled. A participation ratio is 1 where all atoms share a mode's energy equally.", "known_error": "They weren't checked against measurements. In four cells of various glasses, VASP's wavenumbers agreed within about 5 cm⁻¹ (root mean square). So small a cell describes the lowest band poorly, and overstates a localised mode's participation ratio.", "columns": ["per cent of the modes", "their mean diffusivity in mm²/s", "per cent of the conductivity at 300 K", "their mean participation ratio at Γ", "per cent of the infrared intensity at Γ, by the Born charges of every cell"], "by_wavenumber_per_cm": {"0 to 100": [5.5, 0.955, 16.4, 0.48, 0.1], "100 to 200": [11.7, 0.754, 26.7, 0.5, 0.6], "200 to 300": [12.7, 0.592, 21.1, 0.47, 1.9], "300 to 400": [13.6, 0.459, 15.7, 0.48, 5.3], "400 to 500": [10.7, 0.339, 8.0, 0.45, 9.0], "500 to 600": [6.8, 0.3, 3.7, 0.36, 5.5], "600 to 700": [6.0, 0.352, 3.1, 0.35, 5.2], "700 to 800": [7.5, 0.284, 2.6, 0.31, 6.4], "800 to 900": [6.0, 0.164, 1.0, 0.21, 9.9], "900 to 1000": [2.8, 0.061, 0.1, 0.08, 7.6], "1000 to 1100": [7.9, 0.179, 0.7, 0.18, 31.2], "1100 to 1200": [6.7, 0.268, 0.7, 0.19, 14.0], "1200 to 1300": [2.0, 0.234, 0.1, 0.07, 3.3]}}, "dielectric_response": {"method": "Perturbation theory in r²SCAN+rVV10 by our DFT code, on a shifted 2×2×2 mesh, with the ions' part from the harmonic modes at Γ. One soft mode can dominate that part in a cell, so these are medians over every cell.", "known_error": "These weren't themselves checked against measurements. In 356 oxide cells both constants were a median 2% above those of a method in VASP, whose static constant erred by about 25% against measured oxides. That one was 1.6 to 1.8 times too high for five of nine films with much La or Zr, and only 0.4 to 0.6 of the four highest measured constants, those of Nb₂O₅, SrTa₂O₆, LaLuO₃ and a bismuth borate.", "electronic_dielectric_constant": 2.25, "static_dielectric_constant": 4.6, "mean_born_charges_e": {"Al": 2.68, "O": -1.63, "Si": 3.18}}, "run_times": ["r²SCAN+rVV10 relaxation, perturbation theory with a field and Allen–Feldman sums in our DFT code, 6 runs (97 to 100 atoms): 362 to 471 s each on 16 vCPUs (AMD EPYC)."]}